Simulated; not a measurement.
{"formula": "AlPO4", "space_group": "C2", "property": "large polarons", "method": {"name": "r²SCAN, by Fröhlich's model and Feynman's solution of it, from the band masses, the Born charges and the vibrations at Γ", "program": "dft", "known_error": "In our tests on six simple semiconductors and halides, the electrons' coupling lay within 20% of the value that follows from measurements in five (listed by Devreese, arXiv:cond-mat/0004497) and was half of it in CuCl (whose measured phonon we took from memory), and holes, edges of d or f bands and compounds of Pb, Bi or Po weren't tested."}, "notes": ["Masses are in electron masses, at the polar phonons' energy from each band edge, and α is the Fröhlich coupling. The model leaves out short-range forces, which can trap a carrier whatever its α.", "Here k is in the reciprocal vectors of the cell that is given.", "The remaining notes are on the crystal's structure and ground state.", "A real form can lie above another if it is made at high pressure or temperature. DFT can also misrank two forms, as r²SCAN puts rutile above anatase, and hcp Co above bcc.", "The gap in r²SCAN is typically 20 to 30% too narrow, by our tests."], "caution": "Some of these results are doubtful; see the notes after them.", "values": {"electron_frohlich_coupling": 2.11, "electron_polaron_binding_meV": 194, "electron_polaron_mass_m_e": 0.88, "hole_frohlich_coupling": null, "hole_polaron_binding_meV": null, "hole_polaron_mass_m_e": null, "mean_longitudinal_polar_phonon_meV": 89}, "structure": {"cell": {"a": 16.667, "b": 5.137, "c": 13.603, "beta": 91.35}, "sites": [["Al", "4c", 0.0494, 0, 0.2315], ["Al", "4c", 0.1483, 0.3942, 0.537], ["Al", "4c", 0.1679, 0.512, 0.9148], ["P", "4c", 0.054, 0.5002, 0.731], ["P", "4c", 0.146, 1.0114, 0.0391], ["P", "4c", 0.1649, 0.8946, 0.4129], ["O", "4c", 0.014, 0.3169, 0.2419], ["O", "4c", 0.0262, 0.7815, 0.7413], ["O", "4c", 0.0809, 0.9497, 0.1121], ["O", "4c", 0.0772, 0.4512, 0.6249], ["O", "4c", 0.1401, 0.6189, 0.4414], ["O", "4c", 0.1322, 0.0848, 0.4888], ["O", "4c", 0.1337, 0.2877, 1.0001], ["O", "4c", 0.1272, 0.4536, 0.7986], ["O", "4c", 0.1313, 0.9569, 0.3109], ["O", "4c", 0.1399, 0.8215, 0.9528], ["O", "4c", 0.2283, 0.987, 0.0908], ["O", "4c", 0.2438, 0.4171, 0.5902]], "relaxed_in": "r²SCAN", "starting_structure": "a measured one from the Crystallography Open Database"}, "ground_state": {"method": "r²SCAN", "program": "dft", "energy_above_hull_meV_per_atom": 14, "magnetic_order": "none"}, "notes_on_the_results": {"notes": ["ε∞ is 2.02 and ε₀ is 3.55, and 1/ε∞ − 1/ε₀, as a mean over directions, is 0.213. The longitudinal polar modes that screen most lie between 53 and 156 meV.", "Electrons, at Γ: the conductivity mass is 0.59, and α uses ⟨√m⟩² = 0.59. Summed over the polar modes, α is 2.11, and with a mean phonon of 89 meV the length √(ħ/2mω) is 8.5 Å. The polaron is bound by 194 meV, and its mass is 0.88.", "Holes, at the zone-boundary point k = (1, 0, 0): the conductivity mass is 11, and α uses ⟨√m⟩² = 17. Summed over the polar modes, α is 11.26, and with a mean phonon of 89 meV the length √(ħ/2mω) is 1.6 Å. The polaron is bound by 1460 meV, and its mass is 1600. By direction and band, the masses run from about 11 to 52 or more, so one mass stands for them only roughly. The polaron's binding and mass are unsure, since so strongly coupled a carrier may well trap itself and hop, which a large polaron's model doesn't describe. None of these numbers for the holes counts as a value, since their band is so far from a parabola that the fitted conductivity mass may be far too light.", "The lowest vibration at Γ, at 28 cm⁻¹, is too near zero to tell whether the crystal would distort.", "The remaining notes are on the crystal's structure and ground state.", "The crystal's relaxation moved far from the starting structure.", "The crystal lies 14 meV per atom above another structure of this formula, a measured one (COD 9010367) in space group P3_121."]}, "run_times": {"this_property": ["r²SCAN DFPT Γ-point phonons, permittivity and Born charges with their ground state (36 atoms, 24 k-points, further k-points of its own for the field's response): 4.3 min on 16 vCPUs (Intel Xeon).", "r²SCAN single point with band energies, 2 runs (36 atoms, 24 k-points, bands at 105 k-points): 70 to 90 s each on 16 vCPUs (Intel Xeon).", "Together these used 1.8 vCPU-hours."]}}